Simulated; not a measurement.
{"formula": "LaCuO2", "space_group": "R-3m", "property": "relaxed structure and ground state", "method": {"name": "r²SCAN+D4", "program": "dft", "in_general": "The crystal is relaxed with density functional theory in a plane-wave PAW code, using r²SCAN+D4, with spin. That is r²SCAN, a meta-GGA functional, with the D4 correction for dispersion forces. DFT starts from a learned potential's guess (PET-MAD or PET-OMat) where that lies near the starting structure, and from the starting structure too where the guess goes far. A few collinear magnetic orders are tried wherever a moment survives, and the relaxation keeps the starting symmetry unless such an order lowers it. All this is at 0 K, for perfectly ordered crystals, without zero-point energy, spin–orbit coupling or a Hubbard U. D4 adds an attraction between pairs of atoms, whose strength goes by their elements, their numbers of neighbours and their estimated charges, and a term for triples. For many elements the pairs' strength can change abruptly with the number of neighbours, which put steps of up to 40 meV per atom in the energies of their measured crystals as we scaled the cells. Such steps turned up with Be, Na, Mg, K, Ca, Cr, Mn, Fe, Co, Ni, Rb, Sr, Tc, Ru, Pd, In, Sn, Cs, Ba, Eu, Re, Os, Tl and Pb, though seldom with some of them. Smaller ones, of up to about 7 meV per atom, also turned up with some of the other elements, most often Mo and W.", "caveats": ["r²SCAN binds monovalent Cu in oxides too weakly against divalent Cu and the metal, by about 0.1 eV for each Cu atom in our test against measurement. So it makes Cu₂O unstable against CuO and Cu, though the real one is stable."]}, "notes": ["r²SCAN binds monovalent Cu in oxides too weakly against divalent Cu and the metal, by about 0.1 eV for each Cu atom in our test against measurement. So it makes Cu₂O unstable against CuO and Cu, though the real one is stable."], "values": {"volume_Å3_per_atom": 17.96, "density_g_per_cm3": 5.42, "formation_energy_eV_per_atom": -2.511, "band_gap_eV": 2.74, "least_direct_gap_eV": 2.74, "magnetic_order": "none"}, "structure": {"cell": {"a": 3.841, "c": 16.867}, "sites": [["La", "3a", 0, 0, 0], ["Cu", "3b", 0, 0, 0.5], ["O", "6c", 0, 0, 0.3938]], "relaxed_in": "r²SCAN+D4", "starting_structure": "a measured one from the Crystallography Open Database", "before_relaxation": {"space_group": "R-3m", "cell": {"a": 3.83, "c": 17.1}, "sites": [["La", "3a", 0, 0, 0], ["Cu", "3b", 0, 0, 0.5], ["O", "6c", 0, 0, 0.392]]}}, "measured": ["Measured at an unlisted temperature: a = 3.830 Å and c = 17.100 Å (Haas and Kordes, Zeitschrift für Kristallographie 129, 259, 1969; COD 9008169). The relaxed volume is 0.8% smaller. In the measured cell, the relaxed fractional coordinates put every atom within 0.04 Å of its measured place."], "notes_on_the_results": {"notes": ["Relaxed LaCuO₂: space group R-3m, 4 atoms in the primitive cell, 17.96 Å³ per atom, 5.42 g/cm³", "Neighbours: La has 6 O at 2.44 Å. Cu has 2 O at 1.79 Å (180° apart). O has 1 Cu at 1.79 Å and 3 La at 2.44 Å. The shortest La–Cu distance is 3.58 Å, La–La 3.84 Å and Cu–Cu 3.84 Å.", "Formation energy: −2.511 eV per atom, from double hcp La (space group P6_3/mmc), fcc Cu (space group Fm-3m) and O₂ molecules.", "Magnetism: no moments survive from a start with parallel spins.", "Band gap (r²SCAN+D4): 2.74 eV, direct, at the zone-boundary point k = (0.5, 0, 0.5). The valence bands are as high at the zone-boundary point k = (0, 0, 1.5), to within 0.01 eV. Here k is in the reciprocal axes of the conventional cell."]}, "run_times": {"this_calculation": ["r²SCAN+D4 single point, 2 runs (4 atoms): 4 s (196 k-points, spin-polarised) and 4 s (675 k-points) on 4 vCPUs (AMD EPYC).", "r²SCAN+D4 relaxation (4 atoms, 196 k-points, 5 steps): 5 s on 4 vCPUs (AMD EPYC).", "r²SCAN+D4 single point with band energies, 2 runs (4 atoms, 196 k-points): 4 s (bands at 99 k-points) and 4 s (bands at 8 k-points) on 4 vCPUs (AMD EPYC).", "Together these used 84 vCPU-seconds."]}}